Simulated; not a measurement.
{"material": "A free film of antipolar orthorhombic (Pbca) HfO2 with (011) faces, 8 layers of cations thick, at its crystal's own lattice, with 6 × (H2O taken up) on each face of the cell", "series": ["A free film of antipolar orthorhombic (Pbca) HfO2 with (011) faces, 8 layers of cations thick, at its crystal's own lattice, with both faces ended alike. What changes is the ending.", "A free film of antipolar orthorhombic (Pbca) HfO2 with (011) faces, 8 layers of cations thick, at its crystal's own lattice, with n × (H2O taken up) on each face of the cell. What changes is the number n.", "A free film of a compound in the phase antipolar orthorhombic (Pbca) with (011) faces, 8 layers of cations thick, at its crystal's own lattice, with 6 × (H2O taken up) on each face of the cell. What changes is the compound."], "method": "Plane-wave PAW DFT in VASP 6.6.1, with static nuclei and a 600 eV cutoff, on a neutral periodic film of Hf32O76H24 with 14 Å of vacuum and a dipole correction. It was cut from the crystal's r²SCAN+rVV10 structure (indexed on a cell of 9.976, 5.215 and 5.042 Å at 90.0°, 90.0° and 90.0°), with a face of 7.254 × 9.976 Å at 90.0°. Energies are on a 1×1 k-mesh that is shifted off Γ. Levels are on a 2×2 one with Γ, which can miss a band's edge, and so are HSE06's energies, as differences from r²SCAN+rVV10's. One-shot HSE06 is HSE06's energy and levels on r²SCAN+rVV10's orbitals, without self-consistency. There is no vibrational energy, substrate or electrode. The learned potential PET-MAD, with an electrostatic term of ours, relaxed 2080 arrangements of a face on 3 cuts of the crystal, with the inside held, and then 96 whole films. It also relaxed 8 starts made from the forms that like films take at another thickness or strain, in a smaller cell or in a like compound. With steps from PET-MAD, r²SCAN+rVV10 relaxed 7 structures, and this is the lowest that keeps the phase. The others ended +0.01, +0.10, +0.16, +0.28, +0.34 and +0.35 eV from it. No larger cell was searched, and no other phase unless this film or a like one fell into it. Every atom was free, with no symmetry. The other functionals' values are single points on that structure and on its crystal's. By our own marks, a film keeps its phase if at most a twentieth of its middle layers' bonds break, as few are new, and as vectors they lie within 0.35 Å of the crystal's on average. A bond that moves by over 1.2 Å counts as broken.", "known_errors": ["r²SCAN+rVV10's adsorption energies of water, with no vibrations, against 10 heats measured on oxides' powders: 39% off on average (our mark is 25%), and 10 are too large in size; the changes between them are 59% off (mark 50%), and 26 of 33 go the right way. This missed our marks.", "r²SCAN+rVV10's adsorption energies of water and ammonia, with no vibrations, against 6 from thermal desorption off single faces of TiO2 and MgO: 24% off on average (our mark is 25%), and 5 are too large in size; the changes between them are 40% off (mark 50%), and 6 of 6 go the right way. This met our marks.", "r²SCAN+rVV10's surface energies with water, against 7 measured on powders: 62% off on average (our mark is 25%), and 0 are too large in size; the changes between them are 92% off (mark 50%), and 13 of 17 go the right way. This missed our marks.", "The crystals' ionisation energies in HSE06, one-shot or self-consistent, against 9 from photoemission on oxides and GaN: 7% off on average (our mark is 10%), and 3 are too large in size; the changes between them are 71% off (mark 50%), and 24 of 27 go the right way. This missed our marks.", "A search with twice the effort, from another seed, found a lower form, by over 0.02 J/m², in 3 of 34 films with an ending or moved ions that keep their phase. The largest gain was 0.09 J/m², or 8% of their mean surface energy.", "The records give the forms so found, but a film with no such start may have missed as much.", "With hydrogen on the faces, the levels depend on which of several nearly tied arrangements is lowest. In 33 of our first 94 watered films with several forms, those within 0.1 eV of each other differed by over 0.5 eV in the vacuum's step, and by up to 1.9 eV, or 30% of an ionisation energy.", "In PBEsol, Quantum ESPRESSO's energies for each area differ from VASP's by 1.1% on average, in 82 of our bare films.", "On average over the 348 of our bare HfO2 films that had both, one-shot HSE06 differs from self-consistent HSE06 by 0.3% in the energy for each area, +0.05 eV (+0.6%) in the ionisation energy and +0.13 eV (+2.5%) in the gap.", "Another code, our DFT code, with its own PAW files, puts the polar, antipolar and tetragonal crystals' r²SCAN+rVV10 energies over the monoclinic's within 2.1 meV per cation of VASP's, and within 3.5%."], "doubts": ["It was cut through a plane of cations, which left at least one face grooved or stepped, with its outer plane only partly filled. Its layers here are equal groups of cations in order of their heights as cut, and one may span two planes."], "thickness_at_the_crystal's_density_nm": 1.45, "r²SCAN+rVV10_phase": "Of the 154 bonds that its middle has as cut, it has broken 0, and it has made 0 new. As vectors they lie 0.04 Å from the crystal's. The coordination there is 6.9. So it keeps its phase.", "energies": {"about": "The film's energy over that of its crystal and the gases, for the area of its two faces, so it's their mean. The cell takes up 12 H2O, as free molecules at 0 K.", "surface_energy_J_per_m2": {"r²SCAN+rVV10": -0.094, "r²SCAN": -0.172, "PBEsol": -0.235, "LDA": -0.503, "one-shot HSE06": -0.082}, "the_compound's_usual_phase": "monoclinic (P2₁/c)", "the_film's_energy_over_that_phase's_crystal_and_the_gases_meV_per_cation": {"r²SCAN+rVV10": -2.7, "r²SCAN": -4.5, "PBEsol": -23.9, "LDA": -113.2, "one-shot HSE06": 33.9}, "its_own_crystal's_part_of_that_meV_per_cation": {"r²SCAN+rVV10": 24.0, "r²SCAN": 44.1, "PBEsol": 42.3, "LDA": 28.9, "one-shot HSE06": 56.9}, "coverage": "8.29 × (H2O taken up) per nm²", "energy_of_the_change_from_the_bare_film_eV": {"for": "each (H2O taken up)", "r²SCAN+rVV10": -1.579, "r²SCAN": -1.421, "PBEsol": -1.382, "LDA": -1.781, "one-shot HSE06": -1.222, "methods_agree_on_the_sign": "yes"}}, "r²SCAN+rVV10_stress": {"about": "The film's stress beyond its crystal's, as the mean of its two faces. It's positive where a face would shrink, and x is along the cell's first axis.", "surface_stress_N_per_m": {"xx": 1.17, "yy": 0.03, "xy": 0.01}}, "levels_eV": {"the_top's_vacuum_over_the_bottom's": {"r²SCAN+rVV10": 0.0, "r²SCAN": 0.0, "PBEsol": 0.0, "LDA": 0.0}, "about_the_edges": "Against the vacuum beside each face. The film's own edges are its last filled and first empty levels, wherever in the film they lie. The crystal's edges are those of the bulk, placed by the mean potential at the middle layers' cations, so they leave out surface states and confinement.", "the_film's_own_edges": {"r²SCAN+rVV10": {"top": {"ionisation_energy": 5.7, "electron_affinity": 0.78}, "bottom": {"ionisation_energy": 5.7, "electron_affinity": 0.78}, "gap": 4.92}, "one-shot HSE06": {"top": {"ionisation_energy": 6.47, "electron_affinity": 0.69}, "bottom": {"ionisation_energy": 6.47, "electron_affinity": 0.69}, "gap": 5.78}}, "the_crystal's_edges": {"r²SCAN+rVV10": {"top": {"ionisation_energy": 5.65, "electron_affinity": 0.83}, "bottom": {"ionisation_energy": 5.65, "electron_affinity": 0.83}, "gap": 4.82}, "one-shot HSE06": {"top": {"ionisation_energy": 6.41, "electron_affinity": 0.35}, "bottom": {"ionisation_energy": 6.41, "electron_affinity": 0.35}, "gap": 6.06}}, "change_in_the_crystal's_ionisation_energy_from_the_bare_film_as_the_faces'_mean": {"r²SCAN+rVV10": -1.62, "one-shot HSE06": -1.61, "methods_agree_on_the_sign": "yes"}}, "r²SCAN+rVV10_structure": {"about": "Coordinations are Hoppe's effective ones, with their weighted bond lengths. An anion's charge is Bader's, with its hydrogens'. A face's anions are those down to 1.2 Å under its outer layer of cations.", "space_group_within_0.05_A": "P2_1", "its_cut_leaves_two_like_faces": true, "the_crystal": {"coordination": 6.9, "bond_A": 2.132, "bader_charge_e": 2.66, "anions": ["8 O on 3 cations at 2.10 Å, -1.33 e", "8 O on 4 cations at 2.17 Å, -1.34 e"]}, "layers_of_cations_from_the_top": {"coordination": [6.5, 6.9, 6.8, 6.9, 6.9, 6.8, 6.9, 6.5], "bond_A": [2.123, 2.134, 2.13, 2.131, 2.131, 2.13, 2.134, 2.123], "bader_charge_e": [2.66, 2.66, 2.66, 2.66, 2.66, 2.66, 2.66, 2.66]}, "each_face's_anions_and_any_foreign_ones_inside": {"top": ["6 O on 3 cations at 2.11 Å, -1.30 e", "2 O on 4 cations at 2.15 Å, -1.34 e", "3 OH on 1 cation at 2.11 Å, -0.70 e", "3 OH on 2 cations at 2.17 Å, -0.70 e", "3 OH2 on 1 cation at 2.29 Å, +0.01 e"], "bottom": ["6 O on 3 cations at 2.11 Å, -1.30 e", "2 O on 4 cations at 2.15 Å, -1.34 e", "3 OH on 1 cation at 2.11 Å, -0.70 e", "3 OH on 2 cations at 2.17 Å, -0.70 e", "3 OH2 on 1 cation at 2.29 Å, +0.01 e"]}, "cell_A": [[7.254, 0.0, 0.0], [0.0, 9.976, 0.0], [0.0, 0.0, 33.7]], "fractional_positions": {"H": "0.2378 0.2997 0.7924; 0.7428 0.3608 0.7912; 0.9548 0.3926 0.7796; 0.5368 0.1900 0.7443; 0.1240 0.6749 0.7400; 0.9844 0.2137 0.7389; 0.9473 0.9733 0.7372; 0.3591 0.0004 0.7230; 0.5749 0.7245 0.7216; 0.0903 0.8688 0.7174; 0.5316 0.9135 0.7101; 0.8196 0.8060 0.6791; 0.1604 0.3055 0.3209; 0.4471 0.4136 0.2899; 0.8879 0.3688 0.2827; 0.4042 0.2247 0.2784; 0.6195 0.5006 0.2770; 0.0321 0.4727 0.2630; 0.9940 0.7140 0.2611; 0.8526 0.1756 0.2600; 0.4420 0.6902 0.2557; 0.0238 0.8930 0.2204; 0.2358 0.8613 0.2087; 0.7410 0.7998 0.2076", "O": "0.8212 0.4197 0.7761; 0.1616 0.3416 0.7726; 0.5303 0.2868 0.7451; 0.0555 0.9688 0.7206; 0.4902 0.0088 0.7176; 0.8953 0.2059 0.7175; 0.1399 0.7203 0.7151; 0.5086 0.5130 0.7151; 0.0184 0.4688 0.7124; 0.5846 0.7717 0.6966; 0.2692 0.2117 0.6896; 0.7697 0.5291 0.6635; 0.6447 0.2897 0.6634; 0.2708 0.4776 0.6616; 0.7528 0.0277 0.6588; 0.9103 0.7938 0.6577; 0.2497 0.9906 0.6563; 0.2687 0.7150 0.6368; 0.0115 0.2855 0.6349; 0.6287 0.7149 0.6091; 0.5074 0.9775 0.6077; 0.3890 0.2145 0.6076; 0.5043 0.4787 0.6073; 0.0001 0.5217 0.6073; 0.0047 0.0252 0.6069; 0.0029 0.7904 0.5806; 0.7509 0.2129 0.5801; 0.2543 0.5249 0.5560; 0.7551 0.4791 0.5554; 0.1229 0.2918 0.5540; 0.3751 0.7922 0.5532; 0.2427 0.0257 0.5521; 0.7391 0.9796 0.5521; 0.7451 0.7124 0.5271; 0.4917 0.2931 0.5271; 0.9939 0.9784 0.5011; 0.4955 0.0265 0.5003; 0.1157 0.7115 0.5002; 0.8623 0.2114 0.4998; 0.4830 0.5264 0.4997; 0.9846 0.4782 0.4989; 0.4868 0.7931 0.4729; 0.2334 0.2125 0.4728; 0.2394 0.4798 0.4479; 0.7357 0.5260 0.4478; 0.6039 0.2922 0.4467; 0.8561 0.7919 0.4459; 0.2233 0.9791 0.4446; 0.7241 0.0248 0.4440; 0.2276 0.7130 0.4199; 0.9756 0.2904 0.4193; 0.9738 0.5252 0.3930; 0.9785 0.0220 0.3927; 0.4742 0.9790 0.3926; 0.5890 0.7147 0.3924; 0.4710 0.4775 0.3922; 0.3495 0.2150 0.3909; 0.9669 0.7857 0.3651; 0.7097 0.2152 0.3632; 0.7288 0.4909 0.3437; 0.0689 0.2938 0.3422; 0.2256 0.5280 0.3412; 0.7077 0.9777 0.3384; 0.3341 0.7899 0.3366; 0.2088 0.0292 0.3365; 0.7093 0.7118 0.3103; 0.3939 0.2719 0.3034; 0.9601 0.9693 0.2875; 0.8363 0.2206 0.2850; 0.4700 0.0134 0.2849; 0.0830 0.7062 0.2824; 0.4884 0.5089 0.2823; 0.9236 0.4687 0.2794; 0.4483 0.7870 0.2549; 0.8171 0.8418 0.2274; 0.1574 0.9202 0.2239", "Hf": "0.2863 0.3822 0.7180; 0.7474 0.3920 0.7114; 0.0411 0.6090 0.6662; 0.0226 0.1079 0.6657; 0.4976 0.6152 0.6578; 0.4894 0.1116 0.6570; 0.7738 0.3834 0.6123; 0.7721 0.8925 0.6099; 0.2366 0.3844 0.6042; 0.2354 0.8870 0.6036; 0.5200 0.6185 0.5581; 0.5128 0.1175 0.5574; 0.9826 0.6167 0.5500; 0.9771 0.1176 0.5499; 0.2561 0.3868 0.5045; 0.2601 0.8868 0.5032; 0.7184 0.3869 0.4967; 0.7224 0.8869 0.4955; 0.0014 0.6176 0.4501; 0.9959 0.1167 0.4500; 0.4656 0.6176 0.4426; 0.4585 0.1187 0.4419; 0.7430 0.3871 0.3964; 0.7419 0.8844 0.3958; 0.2063 0.3927 0.3900; 0.2047 0.8835 0.3877; 0.4891 0.6117 0.3430; 0.4809 0.1152 0.3422; 0.9559 0.6081 0.3342; 0.9373 0.1093 0.3338; 0.2312 0.8921 0.2886; 0.6922 0.8825 0.2820"}}, "run_times": ["a crystal's r²SCAN+rVV10 relaxation in VASP, with steps from PET-MAD, 2 runs (12 to 24 atoms): 473 to 482 s each on 16 vCPUs (AMD EPYC).", "a search of the faces with the learned potential PET-MAD, 10 runs (96 to 132 atoms): 235 to 1,471 s each on 16 vCPUs (AMD EPYC, Intel Xeon).", "a film's r²SCAN+rVV10 relaxation in VASP, with steps from PET-MAD, 7 runs (96 atoms): 886 to 1,540 s each on 16 vCPUs (AMD EPYC, Intel Xeon).", "a film's r²SCAN+rVV10 relaxation in VASP, with steps from PET-MAD, 7 runs (132 atoms): 832 to 1,894 s each on 32 vCPUs (AMD EPYC, Intel Xeon).", "relaxations with the learned potential PET-MAD, 6 runs (96 to 132 atoms): 49 to 114 s each on 8 vCPUs (AMD EPYC, Intel Xeon).", "a film's single points in VASP, in r²SCAN+rVV10, r²SCAN, PBEsol and the LDA, with Bader's charges by critic2 (132 atoms): 1,614 s on 32 vCPUs (Intel Xeon).", "a film's one-shot HSE06 single point in VASP, after one in r²SCAN+rVV10, 2 runs (96 to 132 atoms): 3,553 to 4,210 s each on 32 vCPUs (AMD EPYC).", "a crystal's single points in VASP, in r²SCAN+rVV10, r²SCAN, PBEsol and the LDA, with Bader's charges by critic2 (24 atoms): 398 s on 8 vCPUs (AMD EPYC).", "a crystal's one-shot HSE06 single point in VASP, after one in r²SCAN+rVV10, 2 runs (24 atoms): 238 to 524 s each on 16 vCPUs (AMD EPYC, Intel Xeon).", "a crystal's single points in VASP, in r²SCAN+rVV10, r²SCAN, PBEsol and the LDA, with Bader's charges by critic2, 2 runs (12 to 24 atoms): 176 to 325 s each on 16 vCPUs (AMD EPYC).", "a crystal's one-shot HSE06 single point in VASP, after one in r²SCAN+rVV10 (12 atoms): 135 s on 8 vCPUs (AMD EPYC).", "a film's single points in VASP, in r²SCAN+rVV10, r²SCAN, PBEsol and the LDA, with Bader's charges by critic2 (96 atoms): 1,782 s on 16 vCPUs (Intel Xeon).", "a molecule's r²SCAN+rVV10 relaxation in VASP, and its single points in the other functionals (3 atoms): 457 s on 16 vCPUs (AMD EPYC)."]}